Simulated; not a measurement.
{"formula": "CaRhIrGe2", "space_group": "I-4m2", "property": "electric field gradients and quadrupole couplings", "method": {"name": "r²SCAN", "program": "dft", "known_error": "These runs use's own PAW data, which differ from the ground state's."}, "notes": ["The gradients are for atoms at rest. Vzz is the tensor's principal value of largest size. A coupling is the size of eQVzz/h, for the isotope's tabulated quadrupole moment Q (Stone, IAEA, INDC(NDS)-0833, 2021).", "Spin–orbit coupling is left out, which can move the gradients at and beside Ir. In our tests it moved some heavy elements' by next to nothing, and Bi's in Bi₂Se₃ by over half."], "caution": "Some of these results are doubtful; see the notes after them.", "values": {"sites": {"Ca": {"Vzz_1e21_V_per_m2": -2.21, "asymmetry": 0.0, "isotope": "43Ca", "quadrupole_coupling_size_MHz": 2.18, "highest_NQR_line_MHz": 0.467}, "Rh": {"Vzz_1e21_V_per_m2": -0.29, "asymmetry": 0.0}, "Ir": {"Vzz_1e21_V_per_m2": 3.04, "asymmetry": 0.0, "Vzz_axis": "along c", "isotope": "191Ir", "quadrupole_coupling_size_MHz": 59.9, "highest_NQR_line_MHz": 30.0}, "Ge": {"Vzz_1e21_V_per_m2": 4.21, "asymmetry": 0.49, "isotope": "73Ge", "quadrupole_coupling_size_MHz": 19.9, "highest_NQR_line_MHz": 3.26}}}, "structure": {"cell": {"a": 4.151, "c": 10.388}, "sites": [["Ca", "2a", 0, 0, 0], ["Rh", "2c", 0, 0.5, 0.25], ["Ir", "2d", 0, 0.5, 0.75], ["Ge", "4e", 0, 0, 0.3741]], "relaxed_in": "r²SCAN", "starting_structure": "a calculated one from the Open Quantum Materials Database"}, "ground_state": {"method": "r²SCAN", "program": "dft", "energy_above_hull_meV_per_atom": 0, "magnetic_order": "none"}, "notes_on_the_results": {"notes": ["By Löwdin's projections in the DFT code, Ir's d orbitals hold 8.11 electrons, and dxy + dx²−y² − (dxz + dyz)/2 − dz² is −0.14, with z along the axis of Vzz. These counts move charge from anions to cations, so they compare only between sites with like neighbours, and to about 0.03 electron. A positive imbalance makes Vzz more positive, but uneven p orbitals, which aren't counted, often outweigh it.", "The gradient at Ir is less sure than the known error says.", "At Ca, Rh and Ge, a coarser mesh of k-points may change the gradient by up to a quarter, or by 0.04 × 10²¹ V/m² where it is small."]}, "run_times": {"this_property": ["r²SCAN single point with electric field gradients (5 atoms, 4,608 k-points): 3.1 min on 4 vCPUs (Intel Xeon).", "r²SCAN single point with electric field gradients on a coarser k-mesh as a check (5 atoms, 2,025 k-points): 17 s on 4 vCPUs (Intel Xeon).", "r²SCAN single point (5 atoms, 972 k-points): 18 s on 4 vCPUs (AMD EPYC).", "Together these used 15 vCPU-minutes."]}}